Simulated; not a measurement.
{"material": "amorphous Sb₅₅Te₄₀S₅", "family": "selector and phase-change alloys", "design": {"base": "Sb", "second": "S", "second_percent": 5, "third": "Te", "third_percent": 40, "fourth": null, "fourth_percent": 0}, "nominal_atomic_percent": {"S": 5.0, "Sb": 55.0, "Te": 40.0}, "method": "A learned potential (a NEP) cooled 6 melts of about 100 atoms (starting temperature 1200 K) at 0.7 to 2.1 K/ps, under 0.3 GPa, and another, PET-MAD, annealed them. r²SCAN+rVV10 then relaxed each glass's atoms and volume at 0 K. The melts were cooled under a load, which was chosen to bring six trial glasses near their measured densities. So fast a quench leaves more disorder than a real glass has, and the composition may really crystallise or unmix. The cells were relaxed in r²SCAN+rVV10 at one k-point, without spin, first by VASP and then more tightly by our DFT code, which moved a cell's atoms by up to 0.06 Å. The density, the neighbours, the spectrum and HSE06's levels are our DFT code's, of the cells as it left them. The moduli, the formation energy and any dielectric constant are VASP's, of the cells as VASP had left them. A cell counts as relaxed if no force is over 0.15 eV/Å. A learned potential proposes how the ions follow a strain or a field, and directions in which it slides are pinned. That can leave one cell's modulus a fifth too high. The moduli are Voigt's averages, an upper bound. Neighbours are counted within 0.4 Å of the sum of their covalent radii but not across four-membered rings, and their means are over the atoms. The mean bond length averages each kind of bond's median. The formation energy is from the elements' crystals and molecules, whose runs had their own cutoff and k-meshes, with no correction. The electrons' responses are plain r²SCAN's. The spectrum is our DFT code's, of independent electrons on a 2×2×2 mesh, with the empty bands raised by HSE06's shift. Tauc's line is fitted where α is 100,000 to 400,000 per cm. The index is at 1550 nm, from that spectrum alone. The index leaves out the defects' absorption, below the Tauc gap or under 0.25 eV in r²SCAN. A nearly gapless cell's index can be a fifth from the others'. The gap between a cell's HSE06 levels is left out where its gap at Γ in r²SCAN+rVV10 is under 0.25 eV, as such a cell may have a lower state with spin. In plain r²SCAN the mean gap of the cells whose HSE06 gaps are given is 0.39 eV at Γ, but 0.18 eV on the spectrum's mesh, so a gap at Γ can overstate a cell's band gap.", "check_against_measurements": {"summary": "Against measurements on chalcogenide films and glasses, this method's mean error, and its root-mean-square error in a change, were: density 3% low and 4% (32 cases, and 1 with no value); Young's modulus 14% low and 20% (32 cases); index 7% high and 11% (18 cases); dielectric constant κ 4% high and 24% (8 cases, and 2 with no value); Tauc gap 22% low and 29% (27 cases). Over amorphous materials of all sorts, they were 1% high and 2% for 50 bond lengths, and 1% high and 13% for 53 coordination numbers. Between like materials the Tauc gap did no better than predicting no change. There were too few cases to judge dielectric constant κ. No formation energy or thermal conductivity was compared. The check didn't have our DFT code's relaxation, spectra and levels, so the errors with those are untested.", "properties": {"density": {"bar": "met", "least_change_taken_as_resolved": "10%"}, "Young's modulus": {"bar": "missed, with an error in a change of 20%, against a bar of 13% and 44% for predicting no change", "least_change_taken_as_resolved": "22%"}, "refractive index": {"bar": "missed, with an error in a change of 11%, against a bar of 3.5% and 22% for predicting no change", "least_change_taken_as_resolved": "13%"}, "mean bond length": {"bar": "missed, with an error in a change of 2.7% among films, against a bar of 2% and 22% for predicting no change", "least_change_taken_as_resolved": "4%"}, "mean coordination number": {"bar": "missed, with an error in a change of 13% (15% among films), against a bar of 10% and 69% for predicting no change", "least_change_taken_as_resolved": "17%"}}, "failed": {"Tauc gap, between like materials": "an error in a change of 29%, against a bar of 9% and 24% for predicting no change"}}, "density_g_per_cm3": {"mean": 5.891, "standard_error": 0.019, "cells": 6}, "youngs_modulus_gpa": null, "refractive_index": {"mean": 5.262, "standard_error": 0.1, "cells": 6}, "tauc_gap_ev": {"mean": 0.466, "standard_error": 0.051, "cells": 6}, "mean_coordination": {"mean": 2.767, "standard_error": 0.016, "cells": 6}, "mean_bond_length_angstrom": {"mean": 2.867, "standard_error": 0.007, "cells": 6}, "formation_energy_ev_per_atom": {"mean": 0.023, "standard_error": 0.002, "cells": 6}, "reuss_lower_bound_on_youngs_modulus_gpa": null, "neighbours": {"S": {"Sb": {"number": 2.133, "median_distance_angstrom": 2.503}}, "Sb": {"S": {"number": 0.194, "median_distance_angstrom": 2.503}, "Sb": {"number": 1.448, "median_distance_angstrom": 2.919}, "Te": {"number": 1.585, "median_distance_angstrom": 2.888}}, "Te": {"Sb": {"number": 2.179, "median_distance_angstrom": 2.888}, "Te": {"number": 0.033, "median_distance_angstrom": 2.903}}}, "spectrum": {"note": "Near and below the gap it includes the defect states that so fast a quench leaves. There one cell's transition can dominate, and so coarse a mesh can exaggerate it. Points that those lowest transitions dominate are left out.", "photon_energy_ev": [1.0, 1.5, 2.0, 2.5, 3.0, 3.5], "epsilon_2": [12.51, 19.575, 23.454, 23.553, 20.746, 16.862]}, "each_cells_hse06_gap_between_levels_at_gamma_ev": [0.652, null, null, 0.489, 0.614, 0.478], "hse06_shift_of_the_spectrum_ev": 0.219, "each_cells_refractive_index": [5.027, 4.934, 5.372, 5.454, 5.542, 5.277], "notes_on_the_results": {"why_null": "Values of youngs_modulus_gpa and reuss_lower_bound_on_youngs_modulus_gpa that aren't known to be sound are left out.", "remarks": ["5 of the 6 melts showed Bragg peaks at first, and ended amorphous only when cooled again, faster.", "Cell 1 gave no response to a field. As VASP had left it, its electrons didn't converge along every axis, and its response is left out.", "Cell 2 gave no response to a field. As VASP had left it, its gap in r²SCAN is under 0.25 eV, which is too narrow for a finite field.", "Cell 3 gave no response to a field. As VASP had left it, its gap in r²SCAN is under 0.25 eV, which is too narrow for a finite field.", "Cell 4 gave no response to a field. As VASP had left it, its gap in r²SCAN is under 0.25 eV, which is too narrow for a finite field.", "HSE06's highest filled and lowest empty levels at Γ may be a defect's.", "HSE06's shift is how much further apart it puts the six levels on each side of the gap, on average, than r²SCAN does.", "Tauc's line is fitted to the cells' mean r²SCAN spectrum of independent electrons, raised by HSE06's shift, where α is 100,000 to 400,000 cm⁻¹.", "The cells that have a spectrum have a mean density of 5.891 g/cm³.", "These cells' mean spectrum absorbs at the index's wavelength (α is about 70,000 cm⁻¹), so that figure is the real part."]}, "run_times": ["melt and quench on a learned NEP in LAMMPS, and an anneal on PET-MAD-S 1.6, 6 runs (98 to 102 atoms): 864 to 1,471 s each on 4 vCPUs (AMD EPYC).", "r²SCAN+rVV10 relaxation in our DFT code, 6 runs (98 to 102 atoms): 69 to 80 s each on 8 vCPUs (AMD EPYC).", "r²SCAN optical spectrum and HSE06 levels in our DFT code, 6 runs (98 to 102 atoms): 121 to 219 s each on 16 vCPUs (AMD EPYC, Intel Xeon)."]}